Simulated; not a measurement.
{"formula": "CrFe4Rh5", "space_group": "P4/mmm", "property": "magnetic ground state among collinear orders", "method": {"name": "r²SCAN", "program": "dft", "known_error": "On metals of V to Ni other than oxides and halides in our tests, it told rightly whether a magnet has a net moment or is an antiferromagnet in 82 of 96, made strong magnets' net moments 14% too large on average, and gave moments to 13 of 22 that have no magnetic order. Its competing phases and elements may have used any of our builds. Put on one zero, their energies agreed within 0.13 meV per atom in nine of ten, but about one magnetic run in fifty ended in another state."}, "notes": ["The moments are spins alone, and a site's is that within a sphere whose radius is about 0.4 of its atom's shortest bond.", "A label such as Fe1 counts that element's sites, in the structure's order.", "Moments that are too large can reverse the polarisation's sign, as they do in iron.", "r²SCAN puts the magnetic metals Cr, Fe and Co too low in energy beside many of their compounds, so one that has been made can seem unstable, most of all where that element is among its competing phases.", "In our tests r²SCAN made most magnetic metals' net moments too large, a few by over half. A weak moment can be several times too large, and even a large one may not be real."], "caution": "Some of these results are doubtful; see the notes after them.", "values": {"magnetic_order": "ferromagnetic", "kind_of_order_is_decided_in_this_method": true, "net_moment_μB_per_formula_unit": 21.24, "magnetisation_T": 1.83, "site_moments_μB": {"Cr": 2.88, "Fe1": 3.46, "Fe2": 3.45, "Rh1": 1.11, "Rh2": 0.79, "Rh3": 1.12}, "spin_polarisation_at_fermi_level_percent": -37, "list_of_orders": [{"order": "parallel spins", "energy_meV_per_magnetic_atom": 0}, {"order": "Cr opposed to Fe (spins opposed in none of the Cr–Cr pairs at 2.99 Å, none of the Fe2–Fe2 pairs at 3.01 Å, none of the Fe1–Fe2 pairs at 3.01 Å and all of the Cr–Fe1 pairs at 3.03 Å)", "energy_meV_per_magnetic_atom": 24}, {"order": "spins opposed in none of the Cr–Cr pairs at 2.99 Å, all of the Fe2–Fe2 pairs at 3.01 Å, none of the Fe1–Fe2 pairs at 3.01 Å and none of the Cr–Fe1 pairs at 3.03 Å", "energy_meV_per_magnetic_atom": 38}, {"order": "spins opposed in all of the Cr–Cr pairs at 2.99 Å, all of the Fe2–Fe2 pairs at 3.01 Å, all of the Fe1–Fe2 pairs at 3.01 Å and none of the Cr–Fe1 pairs at 3.03 Å", "energy_meV_per_magnetic_atom": 65}]}, "structure": {"cell": {"a": 2.991, "c": 15.102}, "sites": [["Cr", "1a", 0, 0, 0], ["Fe", "2g", 0, 0, 0.2008], ["Fe", "2g", 0, 0, 0.4005], ["Rh", "1d", 0.5, 0.5, 0.5], ["Rh", "2h", 0.5, 0.5, 0.1037], ["Rh", "2h", 0.5, 0.5, 0.3016]], "relaxed_in": "r²SCAN", "starting_structure": "a calculated one from the Alexandria database"}, "ground_state": {"method": "r²SCAN", "program": "dft", "energy_above_hull_meV_per_atom": 28}, "notes_on_the_results": {"notes": ["By their coarse meshes of k-points, the list's energies can be several meV off.", "The polarisation is averaged over about 0.1 eV, and is negative since it favours the minority spin.", "This is the lowest state found from 28 collinear starts. The list's distances and energies, per Cr or Fe atom, are from rougher runs with fewer k-points, on the structure relaxed from parallel spins. With the two compared states relaxed and with the full k-points, the best other state lies 9.9 meV per Cr or Fe atom higher. The list leaves out further states, from +62 up.", "The ground state leaves out spin–orbit coupling, which is strong on Rh, and can change or remove the moments, and with them the order and any gap."]}}